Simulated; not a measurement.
{"material": "amorphous Ge₁₅Sb₇As₅Se₇₃", "family": "selector and phase-change alloys", "design": {"base": "Se", "second": "As", "second_percent": 5, "third": "Ge", "third_percent": 15, "fourth": "Sb", "fourth_percent": 7}, "nominal_atomic_percent": {"As": 5.0, "Ge": 15.0, "Sb": 7.0, "Se": 73.0}, "method": "One cell of this glass, which learned potentials quenched from the melt and DFT then relaxed. One cell's values scatter about the glass's. The melts were cooled under a load, which was chosen to bring six trial glasses near their measured densities. So fast a quench leaves more disorder than a real glass has, and the composition may really crystallise or unmix. VASP then calculated the cells in r²SCAN+rVV10 at one k-point, without spin. A cell counts as relaxed if no force is over 0.15 eV/Å. A learned potential proposes how the ions follow a strain or a field, and directions in which it slides are pinned. That can leave one cell's modulus a fifth too high. The moduli are Voigt's averages, an upper bound. Neighbours are counted within 0.4 Å of the sum of their covalent radii but not across four-membered rings, and their means are over the atoms. The mean bond length averages each kind of bond's median. The formation energy is from the elements' crystals and molecules, whose runs had their own cutoff and k-meshes, with no correction. The electrons' responses are plain r²SCAN's. The spectrum is of independent electrons on a finer mesh, with the empty bands raised by HSE06's shift. Tauc's line is fitted where α is 100,000 to 400,000 per cm. The index is at 1550 nm, from that spectrum alone. The index leaves out the defects' absorption, below the Tauc gap or under 0.25 eV in r²SCAN. A nearly gapless cell's index can be a fifth from the others'.", "check_against_measurements": {"summary": "Against measurements on chalcogenide films and glasses, this method's mean error, and its root-mean-square error in a change, were: density 3% low and 4% (32 cases, and 1 with no value); Young's modulus 14% low and 20% (32 cases); index 7% high and 11% (18 cases); dielectric constant κ 4% high and 24% (8 cases, and 2 with no value); Tauc gap 22% low and 29% (27 cases). Over amorphous materials of all sorts, they were 1% high and 2% for 50 bond lengths, and 1% high and 13% for 53 coordination numbers. Between like materials the Tauc gap did no better than predicting no change. There were too few cases to judge dielectric constant κ. No formation energy or thermal conductivity was compared.", "properties": {"density": {"bar": "met", "least_change_taken_as_resolved": "10%"}, "Young's modulus": {"bar": "missed, with an error in a change of 20%, against a bar of 13% and 44% for predicting no change", "least_change_taken_as_resolved": "22%"}, "refractive index": {"bar": "missed, with an error in a change of 11%, against a bar of 3.5% and 22% for predicting no change", "least_change_taken_as_resolved": "13%"}, "mean bond length": {"bar": "missed, with an error in a change of 2.7% among films, against a bar of 2% and 22% for predicting no change", "least_change_taken_as_resolved": "4%"}, "mean coordination number": {"bar": "missed, with an error in a change of 13% (15% among films), against a bar of 10% and 69% for predicting no change", "least_change_taken_as_resolved": "17%"}}, "failed": {"Tauc gap, between like materials": "an error in a change of 29%, against a bar of 9% and 24% for predicting no change"}}, "atoms_in_the_cell": {"As": 5, "Ge": 15, "Sb": 7, "Se": 73}, "density_g_per_cm3": 4.458, "youngs_modulus_gpa": 14.122, "mean_coordination": 2.44, "mean_bond_length_angstrom": 2.425, "formation_energy_ev_per_atom": -0.111, "bulk_modulus_gpa": 11.203, "shear_modulus_gpa": 5.474, "failures": [], "structure_from_the_learned_potential": {"cubic_cell_side_angstrom": 14.469, "positions_angstrom": {"As": [[12.116, 2.894, 9.815], [9.442, 1.812, 6.837], [2.302, 0.447, 3.796], [6.215, 3.366, 14.351], [3.489, 9.13, 0.273]], "Ge": [[13.36, 1.374, 1.254], [8.285, 13.047, 7.451], [11.843, 4.056, 7.65], [10.397, 2.483, 14.268], [6.612, 7.323, 10.772], [5.92, 3.751, 10.604], [11.994, 7.558, 3.456], [7.392, 10.325, 5.053], [8.579, 12.368, 13.632], [4.159, 11.963, 4.647], [8.761, 5.076, 12.626], [4.495, 4.164, 3.027], [13.079, 9.498, 6.365], [5.622, 5.561, 7.373], [6.601, 9.984, 13.251]], "Sb": [[13.937, 7.293, 0.809], [1.415, 3.178, 10.16], [2.344, 13.384, 9.257], [1.559, 12.108, 13.69], [14.399, 6.927, 8.465], [9.702, 7.298, 6.535], [12.553, 10.433, 13.864]], "Se": [[11.724, 8.377, 7.946], [10.749, 5.939, 4.61], [13.63, 1.271, 8.881], [13.703, 4.501, 10.666], [2.407, 10.555, 3.887], [8.818, 7.256, 11.663], [1.225, 1.807, 0.826], [0.708, 8.427, 6.439], [1.135, 9.049, 11.791], [5.088, 5.724, 11.619], [2.519, 7.642, 13.085], [13.325, 8.591, 12.135], [13.189, 13.986, 2.78], [11.564, 2.426, 5.929], [14.204, 6.756, 3.329], [2.516, 6.256, 8.907], [5.508, 12.971, 2.938], [10.166, 14.323, 8.112], [6.875, 11.012, 2.742], [10.388, 2.905, 2.151], [2.329, 10.878, 8.586], [2.209, 3.119, 5.673], [2.255, 4.5, 3.777], [0.023, 11.117, 9.051], [9.579, 13.512, 11.769], [11.356, 7.578, 1.166], [5.667, 9.472, 11.125], [13.413, 11.761, 7.081], [6.852, 0.009, 6.195], [7.276, 11.921, 9.306], [3.433, 6.212, 6.72], [0.58, 1.557, 5.003], [0.319, 0.933, 10.947], [3.012, 13.682, 5.775], [3.227, 12.817, 11.703], [5.351, 2.065, 3.567], [2.898, 7.584, 2.011], [9.828, 5.218, 8.139], [6.01, 0.242, 10.557], [14.441, 9.88, 1.063], [12.156, 0.971, 13.76], [5.491, 3.411, 8.308], [13.701, 12.48, 12.736], [8.23, 3.518, 10.906], [9.042, 10.471, 9.661], [11.981, 9.789, 4.276], [8.668, 0.71, 4.857], [4.793, 14.196, 8.597], [13.767, 5.081, 6.768], [0.614, 3.816, 14.086], [0.924, 13.224, 2.607], [4.171, 4.35, 0.719], [2.345, 0.115, 13.304], [4.703, 1.92, 11.567], [5.343, 10.618, 6.228], [5.762, 8.351, 0.27], [9.2, 13.47, 1.209], [9.27, 11.592, 2.535], [8.433, 1.362, 13.737], [9.233, 11.376, 6.056], [5.936, 6.009, 3.654], [2.302, 4.022, 12.5], [12.687, 3.419, 2.255], [3.855, 8.654, 3.845], [10.757, 11.797, 10.736], [6.792, 7.368, 8.408], [8.127, 8.434, 4.03], [8.957, 10.023, 13.529], [11.001, 4.434, 12.997], [7.025, 5.061, 5.491], [6.181, 12.287, 13.607], [6.873, 1.814, 1.631], [7.719, 5.212, 0.267]]}}, "structure_relaxed_by_dft": {"cubic_cell_side_angstrom": 14.438, "positions_angstrom": {"As": [[11.998, 2.804, 9.769], [9.389, 1.829, 6.652], [2.337, 0.228, 3.693], [6.199, 3.267, 14.303], [3.514, 9.167, 0.205]], "Ge": [[13.363, 1.439, 1.286], [8.275, 13.035, 7.413], [11.837, 3.991, 7.59], [10.364, 2.442, 14.256], [6.621, 7.353, 10.746], [5.926, 3.777, 10.562], [12.01, 7.571, 3.419], [7.421, 10.31, 5.15], [8.651, 12.409, 13.653], [4.156, 11.854, 4.658], [8.736, 5.059, 12.633], [4.477, 4.157, 2.952], [13.058, 9.485, 6.38], [5.572, 5.592, 7.333], [6.667, 10.013, 13.22]], "Sb": [[14.02, 7.327, 0.805], [1.322, 3.22, 10.009], [2.337, 13.327, 9.343], [1.538, 12.226, 13.746], [14.329, 6.926, 8.517], [9.691, 7.242, 6.454], [12.513, 10.434, 13.908]], "Se": [[11.684, 8.319, 7.924], [10.789, 5.91, 4.535], [13.565, 1.151, 8.95], [13.54, 4.45, 10.64], [2.314, 10.475, 4.03], [8.818, 7.24, 11.657], [1.278, 1.955, 0.828], [0.719, 8.404, 6.495], [1.054, 9.024, 11.731], [5.116, 5.743, 11.608], [2.533, 7.682, 12.978], [13.236, 8.518, 12.206], [13.075, 14.083, 2.863], [11.549, 2.423, 5.803], [14.222, 6.775, 3.335], [2.493, 6.246, 9.046], [5.324, 12.684, 2.762], [10.108, 14.382, 8.063], [6.935, 10.789, 2.805], [10.359, 2.851, 2.176], [2.241, 10.794, 8.693], [2.277, 3.101, 5.624], [2.314, 4.623, 3.838], [14.368, 11.127, 9.116], [9.615, 13.534, 11.757], [11.409, 7.623, 1.11], [5.693, 9.506, 11.107], [13.345, 11.752, 7.106], [6.838, 14.371, 6.036], [7.271, 11.937, 9.283], [3.31, 6.149, 6.82], [0.694, 1.554, 4.832], [0.352, 0.974, 11.002], [3.018, 13.606, 5.764], [3.299, 12.851, 11.772], [5.252, 2.045, 3.549], [2.871, 7.592, 1.906], [9.836, 5.184, 8.086], [5.964, 0.291, 10.537], [0.011, 9.92, 1.112], [12.16, 0.963, 13.762], [5.594, 3.422, 8.248], [13.684, 12.421, 12.658], [8.218, 3.494, 10.918], [9.041, 10.486, 9.643], [11.988, 9.788, 4.282], [8.659, 0.641, 4.709], [4.766, 14.207, 8.576], [13.819, 5.011, 6.835], [0.501, 3.809, 13.881], [0.728, 13.038, 2.676], [4.108, 4.22, 0.636], [2.354, 0.246, 13.377], [4.634, 1.992, 11.499], [5.335, 10.538, 6.271], [5.765, 8.353, 0.231], [9.266, 13.38, 1.328], [9.345, 11.403, 2.501], [8.413, 1.303, 13.716], [9.291, 11.335, 6.098], [5.943, 5.995, 3.513], [2.187, 4.221, 12.339], [12.626, 3.501, 2.223], [3.752, 8.589, 3.828], [10.771, 11.807, 10.695], [6.753, 7.408, 8.362], [8.149, 8.441, 4.015], [9.018, 10.052, 13.483], [10.978, 4.426, 13.017], [6.936, 5.083, 5.423], [6.234, 12.312, 13.631], [6.817, 1.749, 1.657], [7.688, 5.134, 0.306]]}}, "run_times": ["melt and quench on a learned NEP in LAMMPS, and an anneal on PET-MAD-S 1.6, 6 runs (100 atoms): 949 to 1,530 s each on 4 vCPUs (AMD EPYC).", "r²SCAN+rVV10 relaxation in VASP, 6 runs (100 atoms): 436 to 1,807 s each on 16 vCPUs (AMD EPYC, Intel Xeon).", "r²SCAN response to a field in VASP, 3 runs (100 atoms): 1,110 to 2,583 s each on 16 vCPUs (AMD EPYC, Intel Xeon).", "r²SCAN+rVV10 force constants in VASP, 3 runs (100 atoms): 479 to 1,037 s each on 16 vCPUs (AMD EPYC, Intel Xeon).", "r²SCAN+rVV10 elastic constants in VASP, 6 runs (100 atoms): 756 to 3,203 s each on 16 vCPUs (AMD EPYC, Intel Xeon).", "HSE06 levels in VASP, 4 runs (100 atoms): 178 to 248 s each on 16 vCPUs (AMD EPYC).", "r²SCAN optical spectrum in VASP, 4 runs (100 atoms): 403 to 704 s each on 16 vCPUs (AMD EPYC, Intel Xeon).", "r²SCAN response to a field in VASP, with no result: 145 s on 16 vCPUs (AMD EPYC)."]}